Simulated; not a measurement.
{"formula": "Cu2IrO5", "space_group": "C2/c", "property": "surface energy and work function", "of": {"face": "(2 0 -1)", "terminations": ["1.5 O (out of 2 O), with O at 0.12 Å and Cu at 0.91 Å beneath it as cut", "0.5 O (out of 2 O), with O at 0.11 Å and O at 0.27 Å beneath it as cut"]}, "method": {"name": "r²SCAN on a slab", "program": "dft", "known_error": "In our r²SCAN tests on four faces of Fe and Ni, work functions were 0.25 to 1.0 eV too low, and Fe's mean surface energy matched measurement; other magnets' are untested."}, "notes": ["The surface stress is rough: in our test on one face of a metal, it went from 0.8 to 1.9 N/m with the mesh and the thickness.", "The moments are sizes, for each element's outermost atoms, however deep those lie. Each is within a sphere whose radius is about 0.4 of its atom's shortest bond, so a change in that bond at the face changes the value by that alone.", "The cut shares one plane's atoms unevenly between the two sides, and a face that ends in a whole plane can have very different values.", "The cut breaks 13.8 Cu–O (1.87 to 2.36 Å) and 2.8 Ir–O (1.95 to 1.97 Å) bonds per nm², for the two new faces together.", "The slab's two sides differ, so its energy and stress are their means, and any pair of numbers is in the order of the terminations.", "The slab is bare and stoichiometric. A learned potential (PET-OMat) chose its cut and starting positions, from which r²SCAN relaxed it, with its middle held. A reconstruction may have been missed, and no other thickness was tried.", "The values leave out spin–orbit coupling.", "The remaining notes are on the crystal's structure and ground state.", "r²SCAN binds monovalent Cu in oxides too weakly against divalent Cu and the metal, by about 0.1 eV for each Cu atom in our test against measurement. So it makes Cu₂O unstable against CuO and Cu, though the real one is stable.", "Without a U, r²SCAN can turn an insulating oxide or halide with moments into a metal.", "r²SCAN can give a metal moments that are too large, or that the real one lacks, and can choose the wrong order."], "caution": "Some of these results are doubtful; see the notes after them.", "structure": {"cell": {"a": 9.669, "b": 5.281, "c": 6.977, "beta": 111.84}, "sites": [["Cu", "8f", 0.1281, 0.4767, 0.2183], ["Ir", "4a", 0, 0, 0], ["O", "4e", 0, 0.8306, 0.25], ["O", "8f", 0.0781, 0.3366, 0.4507], ["O", "8f", 0.1899, 0.1389, 0.1454]], "relaxed_in": "r²SCAN", "starting_structure": "a calculated one from the Alexandria database", "slab": {"atoms": 96, "thickness_A": 13.7, "surface_cell": {"a": 7.33, "b": 10.49, "gamma": 70.1}}}, "values": {"mean_surface_energy_J_per_m2": 0.92, "work_function_eV": [6.35, 6.32], "mean_tensile_surface_stress_averaged_over_directions_N_per_m": -0.1, "outer_atoms_move_out_from_slab_middle_A": [{"O": {"least": -0.25, "greatest": -0.01}}, {"O": -0.33}], "moment_within_spheres_of_topmost_atoms_μB": [{"Cu": 0.35}, {"Cu": 0.36}], "their_moment_within_spheres_in_the_crystal_μB": [{"Cu": 0.67}, {"Cu": 0.51}]}, "ground_state": {"method": "r²SCAN", "program": "dft", "energy_above_hull_meV_per_atom": 70, "magnetic_order": "antiferromagnetic"}, "notes_on_the_results": {"notes": ["The final run leaves forces of up to 0.31 eV/Å, so the slab isn't fully relaxed.", "The slab was started in the crystal's magnetic order, and no other was tried, but the spins of some Cu atoms near a face turned over.", "Another cut of this face gives 0.93 J/m², as the mean of its two sides.", "The remaining notes are on the crystal's structure and ground state.", "In its magnetic order, a distortion strains the crystal by up to 1.0% and shifts atoms by up to 0.05 Å, which is averaged out in the structure that is given."]}, "run_times": {"this_property": ["The learned potential PET-OMat, first guess at the structure, which DFT may not use (32 atoms): 8 s on 4 vCPUs (Intel Xeon).", "The learned potential PET-OMat, screening and relaxations of candidate slabs, 6 runs: from 10 s (at most 96 atoms) to 10 min (at most 96 atoms, 8 faces) on 16 vCPUs, summing to 28 min.", "r²SCAN relaxation in a fixed cell, 4 runs (spin-polarised, cell with vacuum): from 7.0 min (96 atoms, 24 k-points, 6 steps) to 33 min (128 atoms, 16 k-points, 12 steps) on 16 vCPUs (AMD EPYC), summing to 70 min.", "r²SCAN single point, 6 runs (spin-polarised): from 2.4 min (32 atoms, 660 k-points) to 18 min (128 atoms, 30 k-points, cell with vacuum) on 16 vCPUs (AMD EPYC), summing to 63 min.", "r²SCAN single point (32 atoms, 720 k-points, spin-polarised): 9 s on one H100 GPU.", "Together these used 43 vCPU-hours and 9 s of an H100.", "These runs were for 4 cuts of its faces together."]}}